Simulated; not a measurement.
{"formula": "HfAu2", "space_group": "I4/mmm", "property": "the formation energy and the cohesive energy", "method": {"name": "the RPA on formation and cohesion, starting from the crystal as relaxed in r²SCAN", "program": "VASP 6.6.1", "as_run": ["VASP calculated the energy by the RPA, with exact exchange, on r²SCAN's orbitals, for the structure that r²SCAN relaxed, and moved no atom."], "by_quantity": ["formation energy, cohesive energy: RPA"], "in_general": "Exact exchange plus correlation in the random-phase approximation (RPA), on r²SCAN's orbitals, for the relaxed crystal, its elements and most free atoms, without vibrations. It takes metals and magnets. In our tests it missed 41 measured formation enthalpies by 0.05 eV per atom on average, and r²SCAN by 0.07. Twelve light insulators' cohesive energies were 0.1 to 0.4 eV per atom below the measurements in Goldzak et al. (2022). VASP gives the exchange and correlation energies. In a second check, our DFT code repeats them for the crystal and most elements, but no free atom. Our own scripts combine and extrapolate runs with several cutoffs, k-meshes, boxes and frozen cores.", "caveats": ["The error is judged from the changes with the k-mesh and from tests against a second program. The cohesive energy's error also has an allowance for the free atoms, which is largest, and partly a guess, for an open d shell. Both errors leave out the RPA's own error.", "The RPA's orbitals, r²SCAN's and not PBEsol's, were chosen here partly because they matched measured energies and volumes slightly better, in tests that may have included this crystal."]}, "notes": ["VASP calculated the energy by the RPA, with exact exchange, on r²SCAN's orbitals, for the structure that r²SCAN relaxed, and moved no atom.", "The error is judged from the changes with the k-mesh and from tests against a second program. The cohesive energy's error also has an allowance for the free atoms, which is largest, and partly a guess, for an open d shell. Both errors leave out the RPA's own error. The calculations went as far as 216 k-points for HfAu₂, with reduced cutoffs on the finest mesh."], "values": {"formation_energy_by_the_RPA_in_eV_per_atom": -0.54, "cohesive_energy_by_the_RPA_in_eV_per_atom": 4.85}, "structure": {"cell": {"a": 3.553, "c": 8.723}, "sites": [["Hf", "2a", 0, 0, 0], ["Au", "4e", 0, 0, 0.3325]], "relaxed_in": "r²SCAN", "starting_structure": "a calculated one from the Materials Project"}, "notes_on_the_results": {"notes": ["Formation energy by the RPA: −0.54 ± 0.03 eV per atom, from hcp Hf (space group P6_3/mmc) and fcc Au (space group Fm-3m), whose energies were found beforehand. Solid Hf and Au are as r²SCAN+rVV10 relaxed them.", "r²SCAN itself gives a formation energy of −0.596 eV per atom.", "Cohesive energy by the RPA: 4.85 ± 0.12 eV per atom, from free atoms, without zero-point motion. For comparison, it gives 6.3 ± 0.3 for hcp Hf and 3.29 for fcc Au, in eV per atom.", "r²SCAN itself gives a cohesive energy of 5.00 eV per atom. On the same structure as the RPA, exact exchange alone gives 1.7 eV per atom. All of these leave out spin–orbit coupling, which lowers a free atom of Hf, whose shell is open. That alone would make a measured cohesive energy lower.", "HfAu₂ was run without spin, as is any gapless alloy with at most 0.5 μB on an atom and a net 0.15 per atom, and the error has no allowance for its moments."], "on_the_method": {"uncertainty_of_the_calculation": {"formation energy": "0.03 eV per atom", "cohesive energy": "0.12 eV per atom"}}}, "run_times": {"this_calculation": ["Choice of k-meshes: 1 s on 4 vCPUs (Intel Xeon).", "VASP, r²SCAN ground state (3 atoms, 18×18×18 k-mesh): 3.2 min on 16 vCPUs (AMD EPYC).", "VASP, RPA@r²SCAN total energy with its ground state (3 atoms, 3×3×3 k-mesh, 400 eV cutoff, all bands, 267 eV response cutoff): 6.3 min on 16 vCPUs (AMD EPYC).", "VASP, RPA@r²SCAN total energy at reduced cutoffs with its ground state, 2 runs (3 atoms, 320 eV cutoff, bands to 201 eV, 137 eV response cutoff): 57 s (3×3×3 k-mesh) and 2.2 min (4×4×4 k-mesh) on 16 vCPUs.", "VASP, RPA@r²SCAN total energy at reduced cutoffs with its ground state (3 atoms, 6×6×6 k-mesh, 320 eV cutoff, bands to 201 eV, 137 eV response cutoff): 11 min on 32 vCPUs (AMD EPYC).", "Together these used 9.5 vCPU-hours."]}}